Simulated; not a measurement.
{"formula": "BaMn2Am2O7", "space_group": "I4/mmm", "property": "band gap", "method": {"name": "HSE06, without phonons or spin–orbit coupling", "program": "dft", "known_error": "In our tests HSE06 left no gap in two magnets that are measured to have one of about 1 eV or more."}, "notes": ["The calculation keeps the crystal's symmetry, so it could miss a gap that needs orbitals or charges to order, or atoms to pair.", "The remaining notes are on the crystal's structure and ground state.", "Nearly all the compounds of Am from which the hull is built are copies of like elements' compounds, so a missing competing phase is likelier than usual.", "A partly filled 5f shell has several states in r²SCAN, and a calculation can end in one that is up to 0.1 eV per atom above the lowest, with another gap and another ranking of the magnetic orders. In our tests against measurement, r²SCAN bound trivalent americium too weakly, by about 0.8 eV for each Am atom, and tetravalent by 0.4. So it can make americium divalent where it really isn't.", "The ground state's moments on americium are the spins alone, without the orbital moments that spin–orbit coupling brings. In trivalent americium, the usual kind, the orbital moment cancels the spin, so americium may really have no moment.", "r²SCAN puts the filled 5f levels of americium too high and the empty ones too low, which can close a gap.", "r²SCAN+U can choose the wrong magnetic order, or give one to a crystal that really has none."], "caution": "The crystal's structure or ground state is in some doubt; see the notes after the results.", "structure": {"cell": {"a": 3.907, "c": 20.308}, "sites": [["Ba", "2a", 0, 0, 0], ["Mn", "4e", 0, 0, 0.3996], ["Am", "4e", 0, 0, 0.1817], ["O", "2b", 0, 0, 0.5], ["O", "4e", 0, 0, 0.2952], ["O", "8g", 0, 0.5, 0.1075]], "relaxed_in": "r²SCAN+U (U = 1.7 eV on Mn)", "starting_structure": "a guess, made by putting other elements into another crystal's structure, with its cell estimated from like compounds, by learned potentials and a fit to DFT's volumes"}, "values": {"band_gap_eV": 0.0, "sizes_of_the_largest_moments_within_atomic_spheres_μB": {"Am": 5.38, "Mn": 3.47}}, "ground_state": {"method": "r²SCAN+U", "program": "dft", "energy_above_hull_meV_per_atom": 59, "band_gap_eV": 0.0, "band_gap_with_spin_orbit_eV": 0.0, "magnetic_order": "antiferromagnetic", "kind_of_order_is_decided_in_this_method": false}, "notes_on_the_results": {"notes": ["The remaining notes are on the crystal's structure and ground state.", "Another structure of this formula, one built by analogy with a form of BaEu₂Mn₂O₇, in space group Cmcm, lies 11 meV per atom below the crystal.", "The Mn ions lie on a symmetry axis and, by a rough count from the net moment, may have their d level partly filled, and no run started from a Jahn–Teller distortion that alternates from ion to ion. So r²SCAN+U could have missed a gap that needs such a distortion, or an order of the orbitals or charges.", "The crystal comes out as a metal with its U, which suits insulators: a U favours moments, and an order of charges or orbitals that would open a gap can be missed.", "Spin–orbit coupling takes the ground state's density of states at the Fermi level from 0.23 to 0.33 per eV per atom."]}, "run_times": {"this_property": ["HSE06 single point with band energies, 4 runs (24 atoms, 50 k-points, bands at 6 k-points, spin-polarised): 22 to 52 min each on 16 vCPUs, summing to 2.1 h.", "PBEsol+U single point, 3 runs (24 atoms, 16 k-points, spin-polarised): 16 to 23 s each on 4 vCPUs, summing to 61 s.", "PBEsol+U search for the lowest filling of the orbitals (24 atoms, 16 k-points, spin-polarised, light settings): 3.6 min on 4 vCPUs (Intel Xeon).", "Together these used 35 vCPU-hours."]}}